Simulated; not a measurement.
{"formula": "K2PdICl3", "space_group": "Amm2", "property": "band gap", "method": {"name": "HSE06, without phonons or spin–orbit coupling, but for the values that name the coupling", "program": "dft", "known_error": "We have no test on such crystals, and in our tests on nine compounds of Pd, Pt or Ir without moments, none an oxide, fluoride or chloride, HSE06 missed the measured gap by 0.3 eV on average, either way."}, "notes": ["The change that spin–orbit coupling makes to the gap is from HSE06 made self-consistent with it.", "Coordinates of k are in the reciprocal axes of the conventional cell."], "structure": {"cell": {"a": 4.161, "b": 10.949, "c": 9.302}, "sites": [["K", "4d", 0, 0.2237, 0], ["Pd", "2b", 0.5, 0, 0.2574], ["I", "2b", 0.5, 0, 0.5356], ["Cl", "2b", 0.5, 0, 0.0016], ["Cl", "4e", 0.5, 0.2115, 0.2557]], "relaxed_in": "r²SCAN+rVV10", "starting_structure": "a calculated one, made by putting other elements into a structure from the Materials Project or the Crystallography Open Database and relaxing it with the learned potential PET-OMat"}, "values": {"band_gap_eV": 1.8, "gap_type": "indirect, but nearly direct", "valence_top_at": "Γ", "conduction_bottom_at": "zone-boundary point k = (0, 1, 0)", "least_direct_gap_eV": 1.81, "least_direct_gap_at": "zone-boundary point k = (0, 1, 0)", "band_gap_with_spin_orbit_eV": 1.71, "gap_type_with_spin_orbit": "indirect", "least_direct_gap_with_spin_orbit_eV": 1.77}, "ground_state": {"method": "r²SCAN+rVV10", "program": "dft", "energy_above_hull_meV_per_atom": 35, "band_gap_eV": 0.89, "band_gap_with_spin_orbit_eV": 0.83, "magnetic_order": "none"}, "run_times": {"this_property": ["HSE06 single point with band energies, 2 runs (7 atoms): 7 s (16 k-points, bands at 1 k-point) and 30 s (105 k-points, bands at 6 k-points) on 16 vCPUs (Intel Xeon).", "HSE06+SOC single point with band energies (7 atoms, 16 k-points, bands at 1 k-point): 24 s on 16 vCPUs (AMD EPYC).", "Together these used 16 vCPU-minutes."]}}